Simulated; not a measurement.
{"formula": "TlDySe2", "space_group": "R-3m", "property": "point defect", "of": {"defect": "Dy vacancy"}, "method": {"name": "HSE06 supercell at one k-point, with the atoms held where r²SCAN+rVV10 left them after a search in PBEsol, and corrected for its size", "program": "VASP 6.6.1, with our DFT code for the band gap and the permittivities, and pydefect 0.10.1 for the correction"}, "notes": ["Charges from +1 to −3 were calculated, in a supercell of 48 atoms whose images lie 11.5 Å apart. There, at one mean-value k-point, away from Γ, VASP relaxed 21 defect structures with PBEsol, and then, with r²SCAN+rVV10, the best at each charge that the defect held. A relaxation stops, often at its first step in the second functional, once it is predicted to gain under 4 meV more in the first or 8 meV in the second, and that gain is counted. One that runs out of steps may have up to 50 meV left. The size correction (after Kumagai and Oba) uses a static permittivity of 19 to 25 by axis.", "At a charge of −1 or above, the vacancy's holes can bond the anions around it in many ways. So further starting structures brought those anions together, or moved one towards the empty site. The most promising new structures, if any, were also relaxed in r²SCAN+rVV10, and count where it finds them clearly lower. A still lower one isn't ruled out.", "A shallow level's depth isn't the hybrid's own, since the model takes its mass and permittivity from the study in r²SCAN.", "The remaining notes are on the crystal's structure and ground state.", "Dy is calculated as trivalent, with its 4f electrons held in the core, so their moment and levels are left out. Its PAW file is pslibrary's, regenerated with an added f projector that was set by agreement with VASP.", "The gap in r²SCAN+rVV10 is typically 20 to 30% too narrow, by our tests.", "The ground state's values with spin–orbit coupling are our DFT code's without it, plus the changes that VASP finds in r²SCAN, since our DFT code can't add it with our PAW files that hold 4f electrons in the core."], "caution": "Some of these results are doubtful; see the notes after them.", "values": {"host_band_gap_eV": 1.7, "stable_charges": [0, -1, -2, -3], "transition_levels": [{"charges": "0/-1", "above_valence_band_eV": 0.0, "below_conduction_band_eV": 1.7, "kind": "shallow acceptor"}, {"charges": "-1/-2", "above_valence_band_eV": 0.03, "below_conduction_band_eV": 1.67, "kind": "shallow acceptor"}, {"charges": "-2/-3", "above_valence_band_eV": 0.08, "below_conduction_band_eV": 1.62, "kind": "shallow acceptor"}]}, "structure": {"cell": {"a": 4.127, "c": 23.085}, "sites": [["Tl", "3a", 0, 0, 0], ["Dy", "3b", 0, 0, 0.5], ["Se", "6c", 0, 0, 0.2353]], "relaxed_in": "r²SCAN+rVV10", "starting_structure": "a calculated one from the Materials Project"}, "ground_state": {"method": "r²SCAN+rVV10", "program": "our DFT code", "energy_above_hull_meV_per_atom": 0, "magnetic_order_without_4f_moments": "none"}, "notes_on_the_results": {"notes": ["VASP then ran HSE06 on two of the defect's structures and on the perfect cell, with the atoms held. Those are the states that were stable in r²SCAN or might become so, and the hybrid hasn't tested any other charge. The valence-band top is the perfect cell's highest level, moved by r²SCAN's step from its k-point to the true top, and the gap of 1.7 eV is HSE06's by our DFT code. These values leave out spin–orbit coupling, which narrows the ground state's gap by 0.09 eV. The 4f electrons of Dy are held in the core, so any band edge, level or trapping that they would bring is left out.", "As the Fermi level rises through the gap, the defect's charge goes from 0 to −1, then −2, then −3. (0/−1) is shallow: no deeper state of its hole was found, and a hydrogen-like model with a calculated band mass of 0.27 free-electron masses binds it by under 0.01 eV. (−1/−2) is shallow: no deeper state of its hole was found, and a hydrogen-like model with a calculated band mass of 0.27 free-electron masses binds it by roughly 0.034 eV. (−2/−3) is shallow: no deeper state of its hole was found, and a hydrogen-like model with a calculated band mass of 0.27 free-electron masses binds it by roughly 0.077 eV. No positive state was found to be stable in the gap.", "Counting from the valence-band top, the study from r²SCAN+rVV10's energies, in the same gap, has (0/−1) shallow, under 0.01 eV from the valence-band top by a hydrogen-like model; (−1/−2) shallow, about 0.034 eV from the valence-band top by a hydrogen-like model; (−2/−3) shallow, about 0.077 eV from the valence-band top by a hydrogen-like model.", "At a charge of −3, its 6 nearest Se (at first 2.86 Å away) move about 0.15 Å outwards.", "In HSE06 some of the charge is in a band at a charge of −2, so that state is left out.", "These further numbers aren't settled. A state at a charge of −2 isn't counted, since some of the charge is in a band. If it is counted, then by HSE06's own states, at −2 and −3, (−2/−3) lies 0.20 eV inside the valence band. The energy of so spread a hole depends on the cell. At its one k-point, the perfect crystal's highest filled level lies 0.64 eV below the valence-band top, and the hole gains up to 0.10 eV by exchange with itself."], "on_the_method": {"known_error": "This sort of defect wasn't checked systematically, but donors' levels deeper than 0.1 eV were 0.3 eV from measured ones on average, and anion vacancies' 0.5 eV."}}, "run_times": {"this_property": ["Our DFT code, r²SCAN single point, 2 runs (4 atoms): 5 s (100 k-points) and 6 s (392 k-points) on 4 vCPUs (AMD EPYC).", "Our DFT code, r²SCAN single point with band energies, 4 runs (4 atoms): from 5 s (100 k-points, bands at 26 k-points) to 7 s (196 k-points, bands at 4 k-points) on 4 vCPUs, summing to 23 s.", "Our DFT code, HSE06 single point with band energies (4 atoms, 196 k-points, bands at 3 k-points): 51 s on 16 vCPUs (Intel Xeon).", "Our DFT code, r²SCAN DFPT Γ-point phonons, permittivity and Born charges with their ground state (4 atoms, 196 k-points, 256-point k-mesh for the field's response in a reduced basis, 2,376-point k-mesh for the sum of the electric susceptibility): 2.6 min on 16 vCPUs (Intel Xeon).", "pydefect, finite-size charge corrections, 26 runs: 2 to 3 s each on 4 vCPUs, summing to 60 s.", "Its runs, timed or not, include those on the perfect crystal, and the semilocal search for the defect's structures."]}}